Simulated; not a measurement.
{"formula": "SrMg2In4Al", "space_group": "R-3m", "property": "Bader charges", "method": {"name": "r²SCAN, with Bader's analysis of the density", "program": "our DFT code", "known_error": "In our tests on over 100 crystals, our DFT code's and VASP's mean charges of an element differed by 0.01 e in the median, and by about 0.3 e at most, in perchlorates, where our DFT code's match a calculation with all the electrons."}, "notes": ["Sites are numbered by element in the order of the structure's list, and are given only where an element's atoms differ by 0.05 e or more.", "A Bader charge is not an oxidation state: in a salt it's usually smaller, and in an alloy it also counts how the atoms share the space.", "Our own script averages the atoms' charges, and gives any maximum of the density on a bond between two like atoms of a non-metal or metalloid to those atoms.", "Electrons between the atoms, as in an electride, count as an atom's unless the density has a maximum there."], "values": {"mean_charges_e": {"Sr": 1.35, "Mg": 1.35, "In": -1.05, "Al": 0.16}, "charges_of_unlike_sites_e": {"In1": -0.78, "In2": -1.33}, "mean_basin_volumes_Å3": {"Sr": 22.0, "Mg": 9.7, "In": 36.5, "Al": 19.4}}, "structure": {"cell": {"a": 5.023, "c": 28.372}, "sites": [["Sr", "3a", 0, 0, 0], ["Mg", "6c", 0, 0, 0.239], ["In", "6c", 0, 0, 0.1296], ["In", "6c", 0, 0, 0.4003], ["Al", "3b", 0, 0, 0.5]], "relaxed_in": "r²SCAN", "starting_structure": "a calculated one from the Alexandria database"}, "ground_state": {"method": "r²SCAN", "program": "our DFT code", "energy_above_hull_meV_per_atom": 129, "magnetic_order": "none"}, "run_times": {"this_property": ["Our DFT code, r²SCAN single point with Bader charges (8 atoms, 500 k-points): 14 s on 4 vCPUs (AMD EPYC)."]}}